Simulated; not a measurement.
{"series": "Knocking atoms off fluorinated rutile SnO₂(110), with 4.7 terminal F and 4.7 bridging F per nm², along the normal", "what_changes": "the kicked atoms", "about": "These values are gathered from the members' own records, and the series may have further members that aren't given here. A pair of members is compared in the methods that have both. The methods disagree on it if two put it in opposite orders, each by more than any stated margin, and it's otherwise too close to tell if one is within that margin. Signs are counted likewise. A percentage is null where the mean size is within the margin. Agreement between methods doesn't show that they're right.", "quantities": [{"quantity": "the least kick that takes it off, in eV", "methods_and_checks": ["Molecular dynamics in r²SCAN in VASP, on few k-points, with each threshold found to within 3%. Where surfaces are compared, each has one site, chosen for its few bonds to the host, and beside a foreign atom if any is. It needn't be the easiest site. A group's atoms all get the same velocity, and the threshold for a recoil of just one of them could be quite different. A sample was searched again in other functionals. Three thresholds in r²SCAN were checked against electron-beam damage. A threshold's largest part is the energy to free an atom, which was checked by 24 elements' cohesive energies, without zero-point or spin–orbit terms. In r²SCAN those are a mean of 0.36 eV (6%) off, and the differences between elements 0.51 eV (25%), of which 94% have the right sign. The three thresholds meet the marks that were set beforehand, and those differences miss theirs, of 20%. Neither check has a surface of this sort, so it's unchecked."], "members": [{"member": "F from atom 150, with 1 bond to Sn", "note": "Its own record lists doubts.", "r²SCAN": 4.53}, {"member": "O from atom 120, with 3 bonds to Sn", "r²SCAN": 8.79}, {"member": "Sn from atom 132, with 6 bonds to F and O", "note": "It probably has to squeeze past another atom.", "r²SCAN": 20.2}, {"member": "SnF from atom 132, with 6 bonds to F, O and Sn", "note": "The search was stopped unfinished, for want of computing time. A kick of 21.67 eV took the Sn off, as SnF₂. One of 19.3 eV didn't."}]}, {"quantity": "the frozen removal energy, in eV", "methods_and_checks": ["In VASP, on few k-points. The energy to take the kicked atoms far away with every atom frozen, theirs and the slab's, as single points on the r²SCAN structure. The slab and the free atoms are each neutral, and each the lowest that a few starting spins led to. The other methods start from r²SCAN's electronic states, and only rVV10 has long-range dispersion. Nothing relaxes, so it's more than a desorption energy. It can't be measured."], "members": [{"member": "F from atom 150, with 1 bond to Sn", "note": "Its own record lists doubts.", "r²SCAN": 4.36, "r²SCAN+rVV10": 4.43, "PBEsol": 4.27, "RPBE": 3.83, "HSE06": 4.21}, {"member": "O from atom 120, with 3 bonds to Sn", "r²SCAN": 7.19, "r²SCAN+rVV10": 7.3, "PBEsol": 7.12, "RPBE": 6.19, "HSE06": 6.95}, {"member": "Sn from atom 132, with 6 bonds to F and O", "r²SCAN": 16.45, "r²SCAN+rVV10": 16.81, "PBEsol": 16.46, "RPBE": 14.18, "HSE06": 16.42}, {"member": "SnF from atom 132, with 6 bonds to F, O and Sn", "r²SCAN": 13.57, "r²SCAN+rVV10": 14.01, "PBEsol": 13.24, "RPBE": 10.93, "HSE06": 13.43}], "agreement": {"margin": 0.1, "all methods": {"on_each_member's_sign": {"agree": 4, "disagree": 0}, "on_each_pair's_order": {"agree": 6, "disagree": 0}}, "r²SCAN+rVV10 against r²SCAN": {"on_each_member's_sign": {"agree": 4, "disagree": 0}, "on_each_pair's_order": {"agree": 6, "disagree": 0}, "mean_difference": 0.245, "mean_absolute_difference_as_percent_of_the_mean_size": 2.4, "mean_absolute_difference_in_changes_between_members_as_percent_of_their_mean_size": 3.2}, "PBEsol against r²SCAN": {"on_each_member's_sign": {"agree": 4, "disagree": 0}, "on_each_pair's_order": {"agree": 6, "disagree": 0}, "mean_difference": -0.12, "mean_absolute_difference_as_percent_of_the_mean_size": 1.2, "mean_absolute_difference_in_changes_between_members_as_percent_of_their_mean_size": 2.4}, "RPBE against r²SCAN": {"on_each_member's_sign": {"agree": 4, "disagree": 0}, "on_each_pair's_order": {"agree": 6, "disagree": 0}, "mean_difference": -1.61, "mean_absolute_difference_as_percent_of_the_mean_size": 15.5, "mean_absolute_difference_in_changes_between_members_as_percent_of_their_mean_size": 17.8}, "HSE06 against r²SCAN": {"on_each_member's_sign": {"agree": 4, "disagree": 0}, "on_each_pair's_order": {"agree": 6, "disagree": 0}, "mean_difference": -0.14, "mean_absolute_difference_as_percent_of_the_mean_size": 1.3, "mean_absolute_difference_in_changes_between_members_as_percent_of_their_mean_size": 1.5}}}]}